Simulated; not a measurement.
{"formula": "CaMg6In2", "space_group": "P4/mmm", "property": "electric field gradients and quadrupole couplings", "method": {"name": "r²SCAN", "program": "dft", "known_error": "In our tests on 74 crystals, 83 quadrupole couplings of various elements lay typically 10% from the measured ones, and within 25% four times in five, though small ones can be far off."}, "notes": ["Spin–orbit coupling is left out, which can move the gradients at and beside In. In our tests it moved some heavy elements' by next to nothing, and Bi's in Bi₂Se₃ by over half."], "caution": "Some of these results are doubtful; see the notes after them.", "values": {"sites": null}, "structure": {"cell": {"a": 4.538, "c": 10.892}, "sites": [["Ca", "1a", 0, 0, 0], ["Mg", "1b", 0, 0, 0.5], ["Mg", "1d", 0.5, 0.5, 0.5], ["Mg", "4i", 0, 0.5, 0.2951], ["In", "2h", 0.5, 0.5, 0.1285]], "relaxed_in": "r²SCAN", "starting_structure": "a calculated one from the Alexandria database"}, "ground_state": {"method": "r²SCAN", "program": "dft", "energy_above_hull_meV_per_atom": 37, "magnetic_order": "none"}, "notes_on_the_results": {"notes": ["The gradients are for atoms at rest. Vzz is the tensor's principal value of largest size, in 10²¹ V/m², and η its asymmetry. C_Q is the size of eQVzz/h, for ¹¹⁵In, which has spin 9/2 and Q = +772 mb (Stone, IAEA, INDC(NDS)-0833, 2021). A site's number counts its element's sites in the structure's order. None is given as a value, since a gradient at In didn't settle.", "The gradient at In didn't settle, since its Vzz of about +0.12 changes by 0.41 on a coarser mesh of k-points.", "Vzz at other sites: Ca +0.83, Mg1 −0.64, Mg2 +0.16, Mg3 +0.66. Vzz at Mg2 is unsure, since it changes much with the k-points.", "At another element's site that isn't called unsure, a coarser mesh of k-points may change the gradient by up to a quarter, or by 0.04 × 10²¹ V/m² where it is small."]}, "run_times": {"this_property": ["r²SCAN single point with electric field gradients (9 atoms, 1,690 k-points): 12 s on 16 vCPUs (AMD EPYC).", "r²SCAN single point with electric field gradients (9 atoms, 784 k-points): 19 s on 4 vCPUs (AMD EPYC).", "Together these used 4.5 vCPU-minutes."]}}